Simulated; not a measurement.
{"formula": "AlTi4Se4S4", "space_group": "F-43m", "property": "band gap and magnetic moments under pressure", "method": {"name": "r²SCAN, from cells of slightly less and more volume with the shape and atoms relaxed, at 0 K", "program": "dft", "known_error": "In our tests of r²SCAN on nine mostly stiff crystals without moments, the gap's dE/d ln V was on average 1.0 eV from the measured one and its dE/dP 7 meV per GPa, though a soft crystal's error per GPa can be many times that, and those tests say nothing of a magnet's slopes."}, "notes": ["The remaining notes are on the crystal's structure and ground state.", "r²SCAN can choose the wrong magnetic order, or give one to a crystal that really has none."], "caution": "Some of these results are doubtful; see the notes after them.", "values": {"gap_slope_with_pressure_meV_per_GPa": -7.4, "gap_slope_with_log_volume_eV": 0.44, "least_direct_gap_slope_with_log_volume_eV": 0.0, "log_moment_slope_with_log_volume": 0.46, "hydrostatic_bulk_modulus_GPa": 59.7}, "structure": {"cell": {"a": 10.361}, "sites": [["Al", "4a", 0, 0, 0], ["Ti", "16e", 0.3924, 0.3924, 0.3924], ["Se", "16e", 0.1329, 0.1329, 0.1329], ["S", "16e", 0.6208, 0.6208, 0.6208]], "relaxed_in": "r²SCAN", "starting_structure": "a calculated one, made by putting other elements into a structure from the Materials Project or the Crystallography Open Database and relaxing it with the learned potential PET-OMat"}, "ground_state": {"method": "r²SCAN", "program": "dft", "energy_above_hull_meV_per_atom": 12, "band_gap_eV": 0.11, "magnetic_order": "antiferromagnetic"}, "notes_on_the_results": {"notes": ["With 1% less and more volume (steps of 0.01 in ln V), and the shape and atoms relaxed, in the same magnetic order, the pressure changes by +0.61 and −0.58 GPa, which is a bulk modulus of 59.7 GPa.", "The r²SCAN gap changes by −5 meV when squeezed and by +4 meV when stretched, so dE/d ln V is 0.44 eV and dE/dP is −7.4 meV per GPa.", "The least direct gap changes by 0 meV when squeezed and by 0 meV when stretched, so its dE/d ln V is 0.00 eV and its dE/dP is 0.0 meV per GPa.", "The integral of the spin density's size, which is 0.26 μB per atom, changes by −0.46% when squeezed and by +0.45% when stretched, so d ln m/d ln V is 0.46.", "A slope of under 1 eV in the volume is within the method's error, so even its sign is unsure.", "The remaining notes are on the crystal's structure and ground state.", "Calculated moments can open a gap as narrow as this crystal's in one that is really a metal, as r²SCAN's do in TaSe₂, though a real gap may also be wider."]}, "run_times": {"this_property": ["r²SCAN relaxation in a fixed cell, 5 runs (26 atoms, 72 k-points, spin-polarised): from 20 s (1 step) to 71 s (5 steps) on 16 vCPUs, summing to 3.1 min.", "r²SCAN single point with band energies, 3 runs (26 atoms, 72 k-points, spin-polarised): from 48 s to 2.1 min (both of those: bands at 66 k-points) on 16 vCPUs, summing to 4.7 min.", "Together these used 2.1 vCPU-hours."]}}